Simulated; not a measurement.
{"material": "amorphous SiO₂/largely crystalline HfO₂ with an oxide layer of 75% Y and 25% Eu", "family": "dipole layers between amorphous silica and largely crystalline hafnia", "design": {"dopant": "Y", "codopant": "Eu", "share": 25}, "added_cations_1e14_per_cm2": {"Eu": 1.81, "Y": 5.44}, "method": "Learned potentials made this structure. NEP89 quenched the two films, and PET-MAD relaxed them, and then, with every mass set to 25 u, melted the middle of the stack at 5000 K, held it at 3200 K for 4.5 ps, cooled it to 1400 K in 9 ps and then to 100 K, and relaxed it. r²SCAN in VASP at 420 eV (PAW, Γ point, dipole correction) then relaxed it for up to 12 steps, towards 0.12 eV/Å. Atoms tagged 0 stayed where the potentials put them, and those tagged 2 moved as one body. A threshold shift is the vacuum step of a blank, which is the same stack with a layer of HfO₂, less this stack's. The learned potential is poor for open 4f shells, so it melted Y in place of Eu, and only the DFT relaxation tells the two apart. There Eu is trivalent, with its 4f electrons held in the core, so their levels are left out of the gap. Our DFT code has no PAW file of Eu, Gd or Yb with 4f in the core, so VASP calculated these cells. The undoped ones are our DFT code's.", "check_against_measurements": "This method missed its check: for six elements, differences between mean shifts were 0.32 V off, where 0.25 was allowed and predicting no change gives 0.44. That supports a large change's direction, and not its size. The other quantities are unchecked. No measured shift was compared for Eu. Measured with Y alone, in other stacks: −0.14 V for 0.1 nm of its oxide, and −0.22 V for 0.7 nm (Zheng et al., IEEE Transactions on Electron Devices, 2022).", "limits": "There is no silicon channel, gate metal or fixed charge, and the layer was put at the interface by hand. The potentials have no explicit long-range electrostatics. PET-MAD's energies favour large dipoles more than r²SCAN's do, so it probably exaggerates differences between layers. The slab's free faces can set its gap. The melt's height is fixed by an assumed volume for each oxide, which the added thickness mostly repeats.", "note": "This is one small glass. Its step scatters from glass to glass by 0.6 to 1.2 V, depending on the layer, so only the mean of many is a prediction. A state's shares are of its weight inside VASP's PAW spheres, and another division would give other shares.", "zero_of_the_shifts": "The blank only adds HfO₂ to HfO₂, which should shift nothing, yet its vacuum step lies 0.26 ± 0.05 V from that of the stack with no layer, for an unknown cause. So the zero of these shifts is unsure by about that much, and those from the blank were mostly more negative than the measured ones.", "threshold_shift_of_all_cells_V": {"mean": -0.601, "standard_error": 0.073, "cells": 128, "mean_from_the_stack_with_no_layer": -0.336}, "r2SCAN": {"vacuum_step_hafnia_less_silica_eV": -0.649, "slab_gap_eV": 3.946, "highest_filled_state_shares": {"O": 0.88, "Si": 0.0, "Hf": 0.1, "Y": 0.01, "Eu": 0.0}, "lowest_empty_state_shares": {"O": 0.21, "Si": 0.0, "Hf": 0.54, "Y": 0.18, "Eu": 0.06}, "threshold_shift_V": -0.405, "largest_force_left_eV_per_angstrom": 0.055, "dopants": {"Eu": {"effective_coordination_number": 5.06, "oxygen_bond_angstrom": 2.299, "share_of_its_oxygens_on_Si": 0.3, "share_of_its_oxygens_on_Hf": 0.6}, "Y": {"effective_coordination_number": 5.34, "oxygen_bond_angstrom": 2.284, "share_of_its_oxygens_on_Si": 0.11, "share_of_its_oxygens_on_Hf": 0.85}}, "Si_O_Si_bridges": 46, "oxygens_on_one_Si": 4, "O_O_bonds": 0}, "structure_from_the_learned_potentials": {"cell_angstrom": [10.5, 10.5, 29.0], "elements": "O Si O O O Si Si Si Si O O Si O O Si O O Si O O O Si O O O O O Si Si Si O O O O O Si O Si O Si O O O Si Si O O O Si Si O O Si O Si O O O O O O Si O O Si O O O O O O Si Hf O O Hf O Hf O Hf O O Hf O Hf O O O O O Hf Hf Hf O O Hf O O O Hf O Hf O Hf O O O O Hf Hf Hf Hf O Hf O O O Hf O O O O O Hf O Hf O O O O Hf O O O O Hf O O O O O Hf O O O Y Y O O O Y O Y O O O Eu O Y Y Eu O O O", "tags": "00010110100001111010110111100011010001011100000110011110100001100101011122221121112222111111222122112222111122111222211221212211111221112122221111111111111111111111", "positions_angstrom": [[9.705, 2.914, 5.128], [5.353, 4.503, 6.539], [2.316, 9.972, 5.653], [6.116, 3.507, 10.418], [0.91, 6.389, 7.468], [9.136, 6.257, 11.903], [4.174, 0.705, 13.31], [0.956, 6.766, 5.869], [1.628, 7.134, 11.456], [6.154, 0.969, 7.734], [7.594, 1.298, 5.566], [10.492, 2.656, 8.278], [0.578, 3.699, 7.183], [7.531, 8.817, 9.464], [4.802, 2.589, 10.852], [1.547, 7.316, 9.857], [1.862, 10.194, 10.27], [9.18, 1.547, 5.904], [5.514, 10.241, 9.973], [6.654, 5.392, 6.159], [1.088, 3.681, 11.548], [1.703, 10.037, 11.876], [1.204, 1.643, 8.656], [2.599, 0.558, 12.719], [8.406, 6.928, 13.143], [4.955, 1.67, 12.184], [9.159, 4.625, 11.853], [7.882, 5.614, 7.165], [3.874, 9.891, 6.189], [2.011, 6.292, 8.654], [0.198, 6.806, 12.181], [6.384, 6.199, 9.813], [5.508, 2.968, 6.022], [2.574, 5.882, 11.784], [10.183, 0.298, 5.555], [0.75, 9.684, 6.118], [4.953, 0.424, 5.486], [7.63, 7.219, 9.42], [9.308, 1.839, 7.503], [2.368, 4.482, 10.972], [9.881, 0.171, 9.812], [3.673, 3.654, 11.249], [0.666, 5.363, 5.046], [6.073, 1.426, 6.169], [3.725, 6.947, 6.352], [9.153, 5.271, 6.32], [5.13, 4.514, 8.16], [2.155, 4.853, 9.392], [10.024, 3.432, 11.192], [10.303, 4.247, 5.861], [4.221, 5.457, 5.894], [9.906, 3.387, 9.584], [0.84, 0.117, 9.075], [7.879, 10.455, 11.512], [6.31, 4.654, 9.275], [3.804, 10.355, 7.753], [9.545, 1.998, 11.774], [2.442, 7.147, 5.416], [4.506, 8.368, 6.114], [0.769, 9.697, 7.751], [0.193, 8.203, 5.652], [6.751, 9.495, 10.702], [9.506, 1.137, 15.995], [7.91, 7.113, 7.815], [4.909, 0.551, 8.703], [2.051, 8.483, 12.248], [7.689, 4.542, 8.386], [4.294, 1.833, 9.5], [3.37, 6.848, 7.948], [4.909, 9.819, 13.451], [8.85, 6.764, 10.393], [9.408, 0.446, 11.331], [0.918, 6.582, 23.515], [0.909, 2.579, 21.947], [0.918, 5.105, 22.131], [4.416, 1.328, 23.528], [9.56, 8.807, 20.43], [5.458, 8.619, 16.747], [2.667, 5.431, 23.948], [0.718, 6.371, 20.063], [4.548, 10.403, 17.517], [9.663, 4.725, 16.06], [6.165, 3.991, 22.421], [6.168, 0.179, 23.954], [0.914, 1.324, 23.527], [7.914, 10.358, 22.133], [6.371, 10.141, 15.67], [0.964, 7.936, 18.894], [2.687, 6.332, 20.244], [9.763, 4.577, 20.384], [5.328, 1.592, 16.378], [8.267, 10.181, 16.586], [7.916, 6.58, 23.518], [4.412, 7.828, 21.94], [0.916, 10.36, 22.126], [4.302, 10.446, 19.513], [2.664, 2.621, 23.902], [7.911, 2.581, 21.942], [4.634, 3.061, 17.689], [1.163, 4.799, 16.587], [6.168, 7.87, 23.895], [7.915, 1.329, 23.526], [4.417, 10.356, 22.139], [2.666, 3.989, 22.426], [1.445, 9.401, 15.142], [3.972, 1.399, 14.812], [5.624, 7.185, 15.386], [9.778, 8.966, 17.259], [6.165, 9.242, 22.423], [9.665, 9.245, 22.412], [7.699, 8.211, 19.691], [4.417, 2.972, 19.74], [1.29, 2.86, 17.077], [4.416, 6.575, 23.523], [2.659, 7.873, 23.893], [9.658, 2.625, 23.904], [7.911, 7.83, 21.933], [10.468, 9.815, 18.936], [3.106, 9.054, 20.264], [9.667, 5.436, 23.945], [4.415, 5.104, 22.132], [8.213, 10.138, 18.81], [9.666, 7.876, 23.883], [4.313, 7.306, 19.96], [4.412, 2.577, 21.942], [2.664, 9.242, 22.418], [3.013, 5.4, 16.204], [8.421, 3.18, 18.715], [7.145, 1.385, 17.417], [7.149, 8.227, 17.606], [7.776, 4.988, 19.477], [9.667, 0.181, 23.943], [6.166, 5.429, 23.946], [9.997, 1.206, 19.663], [5.902, 9.112, 20.231], [7.841, 1.494, 19.544], [2.661, 0.179, 23.946], [8.927, 6.661, 19.024], [7.915, 5.108, 22.13], [0.918, 7.83, 21.929], [6.163, 2.622, 23.897], [9.664, 3.993, 22.427], [6.17, 3.956, 20.282], [2.728, 3.843, 20.326], [6.346, 8.337, 11.683], [5.142, 5.003, 16.374], [1.257, 0.913, 15.978], [4.089, 7.713, 17.939], [0.945, 5.145, 18.475], [0.496, 6.87, 15.853], [6.625, 8.46, 13.75], [6.218, 3.226, 15.54], [8.855, 6.784, 16.755], [7.218, 5.166, 17.457], [8.538, 8.739, 15.061], [0.058, 10.14, 12.274], [1.901, 8.186, 16.952], [3.069, 1.441, 19.593], [0.937, 2.893, 19.441], [8.246, 3.19, 16.506], [10.456, 8.207, 14.148], [6.325, 6.581, 19.818], [1.56, 10.331, 17.767], [5.806, 1.32, 19.876]]}, "structure_after_r2SCAN": {"cell_angstrom": [10.5, 10.5, 29.0], "elements": "O Si O O O Si Si Si Si O O Si O O Si O O Si O O O Si O O O O O Si Si Si O O O O O Si O Si O Si O O O Si Si O O O Si Si O O Si O Si O O O O O O Si O O Si O O O O O O Si Hf O O Hf O Hf O Hf O O Hf O Hf O O O O O Hf Hf Hf O O Hf O O O Hf O Hf O Hf O O O O Hf Hf Hf Hf O Hf O O O Hf O O O O O Hf O Hf O O O O Hf O O O O Hf O O O O O Hf O O O Y Y O O O Y O Y O O O Eu O Y Y Eu O O O", "tags": "00010110100001111010110111100011010001011100000110011110100001100101011122221121112222111111222122112222111122111222211221212211111221112122221111111111111111111111", "positions_angstrom": [[9.705, 2.914, 5.128], [5.353, 4.503, 6.539], [2.316, 9.972, 5.653], [6.118, 3.531, 10.419], [0.91, 6.389, 7.468], [9.107, 6.292, 11.902], [4.128, 0.766, 13.251], [0.956, 6.766, 5.869], [1.61, 7.154, 11.458], [6.154, 0.969, 7.734], [7.594, 1.298, 5.566], [10.492, 2.656, 8.278], [0.578, 3.699, 7.183], [7.522, 8.85, 9.426], [4.803, 2.614, 10.835], [1.544, 7.316, 9.855], [1.844, 10.17, 10.23], [9.18, 1.547, 5.904], [5.486, 10.239, 9.968], [6.654, 5.392, 6.159], [1.066, 3.7, 11.562], [1.698, 10.07, 11.839], [1.204, 1.643, 8.656], [2.579, 0.651, 12.602], [8.344, 6.969, 13.115], [4.982, 1.696, 12.153], [9.139, 4.656, 11.838], [7.882, 5.614, 7.165], [3.874, 9.891, 6.189], [2.011, 6.292, 8.654], [0.17, 6.839, 12.161], [6.377, 6.215, 9.787], [5.508, 2.968, 6.022], [2.554, 5.897, 11.797], [10.183, 0.298, 5.555], [0.75, 9.684, 6.118], [4.953, 0.424, 5.486], [7.619, 7.247, 9.414], [9.308, 1.839, 7.503], [2.354, 4.495, 10.984], [9.852, 0.213, 9.777], [3.662, 3.666, 11.235], [0.666, 5.363, 5.046], [6.073, 1.426, 6.169], [3.725, 6.947, 6.352], [9.153, 5.271, 6.32], [5.13, 4.514, 8.16], [2.144, 4.858, 9.4], [10.002, 3.462, 11.185], [10.303, 4.247, 5.861], [4.221, 5.457, 5.894], [9.911, 3.404, 9.575], [0.822, 0.121, 9.062], [7.862, 10.446, 11.496], [6.31, 4.667, 9.273], [3.804, 10.355, 7.753], [9.492, 2.031, 11.756], [2.442, 7.147, 5.416], [4.506, 8.368, 6.114], [0.769, 9.697, 7.751], [0.193, 8.203, 5.652], [6.732, 9.499, 10.671], [9.328, 1.357, 15.804], [7.91, 7.113, 7.815], [4.909, 0.551, 8.703], [2.027, 8.519, 12.236], [7.689, 4.542, 8.386], [4.307, 1.851, 9.48], [3.37, 6.848, 7.948], [4.795, 9.841, 13.372], [8.835, 6.797, 10.386], [9.377, 0.479, 11.297], [0.779, 6.862, 23.32], [0.77, 2.86, 21.752], [0.778, 5.385, 21.936], [4.277, 1.608, 23.332], [9.39, 9.101, 20.264], [5.344, 8.812, 16.616], [2.528, 5.712, 23.752], [0.606, 6.637, 19.894], [4.427, 10.578, 17.4], [9.54, 4.982, 15.857], [6.026, 4.272, 22.226], [6.028, 0.46, 23.758], [0.775, 1.605, 23.332], [7.774, 10.639, 21.938], [6.242, 10.33, 15.551], [0.802, 8.269, 18.824], [2.564, 6.615, 20.084], [9.634, 4.825, 20.19], [5.232, 1.792, 16.269], [8.12, 10.396, 16.449], [7.777, 6.861, 23.322], [4.273, 8.109, 21.744], [0.777, 10.64, 21.93], [4.202, 10.717, 19.393], [2.525, 2.902, 23.706], [7.772, 2.862, 21.746], [4.527, 3.257, 17.537], [1.033, 5.069, 16.404], [6.029, 8.151, 23.7], [7.776, 1.61, 23.33], [4.278, 10.636, 21.943], [2.527, 4.27, 22.23], [1.326, 9.71, 15.008], [3.908, 1.511, 14.703], [5.53, 7.341, 15.295], [9.666, 9.231, 17.102], [6.026, 9.523, 22.228], [9.526, 9.526, 22.216], [7.57, 8.458, 19.538], [4.282, 3.224, 19.581], [1.024, 3.131, 16.945], [4.277, 6.856, 23.327], [2.52, 8.154, 23.697], [9.519, 2.906, 23.708], [7.772, 8.111, 21.737], [10.294, 10.106, 18.792], [2.999, 9.312, 20.062], [9.528, 5.716, 23.75], [4.276, 5.385, 21.937], [8.087, 10.397, 18.637], [9.527, 8.157, 23.687], [4.202, 7.551, 19.8], [4.273, 2.858, 21.747], [2.525, 9.522, 22.222], [2.906, 5.422, 15.908], [8.268, 3.434, 18.539], [7.03, 1.608, 17.256], [7.036, 8.478, 17.462], [7.639, 5.239, 19.292], [9.528, 0.462, 23.748], [6.027, 5.71, 23.75], [9.822, 1.486, 19.532], [5.78, 9.364, 20.061], [7.715, 1.757, 19.38], [2.522, 0.46, 23.751], [8.794, 6.915, 18.878], [7.776, 5.389, 21.935], [0.779, 8.111, 21.734], [6.024, 2.902, 23.701], [9.525, 4.274, 22.231], [6.022, 4.234, 20.1], [2.6, 4.117, 20.131], [6.303, 8.315, 11.606], [5.02, 5.179, 16.179], [1.065, 1.22, 15.832], [3.992, 7.864, 17.772], [0.856, 5.484, 18.28], [0.441, 7.11, 15.8], [6.536, 8.524, 13.681], [6.102, 3.393, 15.385], [8.725, 7.006, 16.62], [7.114, 5.41, 17.282], [8.397, 8.898, 14.954], [0.049, 10.195, 12.212], [1.822, 8.538, 16.904], [2.96, 1.696, 19.441], [0.787, 3.165, 19.276], [8.148, 3.416, 16.318], [10.37, 8.397, 14.065], [6.208, 6.839, 19.645], [1.362, 10.687, 17.644], [5.697, 1.59, 19.725]]}, "run_times": ["melt and quench of 2 cells with the learned potential PET-MAD, 64 runs (164 atoms): 2,312 to 5,777 s each on 4 vCPUs (AMD EPYC, Intel Xeon).", "r²SCAN relaxation in VASP, 128 runs (164 atoms): 1,114 to 4,416 s each on 16 vCPUs (AMD EPYC, Intel Xeon).", "HSE06 single point in VASP, 4 runs (164 atoms): 1,417 to 2,151 s each on 16 vCPUs (AMD EPYC)."]}